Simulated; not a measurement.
{"formula": "Ca2Pd2Si", "space_group": "Fdd2", "property": "surface energy and work function", "of": {"face": "(1 1 1)", "terminations": ["half a plane of CaPd, with Ca at 0.39 Å beneath it as cut", "half a plane of CaPd, with Ca at 0.72 Å beneath it as cut"]}, "method": {"name": "r²SCAN on a slab", "program": "dft", "known_error": "In our r²SCAN tests, work functions were 0.2 eV too low on average and up to 0.7 (37 faces of 16 crystals), and five elements' mean surface energies within 21% of measurement; compounds' are untested."}, "notes": ["The surface stress is rough: in our test on one face of a metal, it went from 0.8 to 1.9 N/m with the mesh and the thickness.", "The cut leaves half of one plane on each side, and a face that ends in a whole plane can have very different values.", "The slab's two sides differ, so its energy and stress are their means, and any pair of numbers is in the order of the terminations.", "The slab is bare and stoichiometric. A learned potential (PET-OMat) chose its cut and starting positions, from which r²SCAN relaxed it, with its middle held. A reconstruction may have been missed, and no other thickness was tried."], "values": {"mean_surface_energy_J_per_m2": 1.03, "work_function_eV": [2.62, 2.77], "mean_tensile_surface_stress_averaged_over_directions_N_per_m": 1.2, "outer_atoms_move_out_from_slab_middle_A": [{"Pd": -0.22, "Ca": -0.11}, {"Pd": -0.06, "Ca": 0.03}]}, "structure": {"cell": {"a": 9.905, "b": 15.155, "c": 5.597}, "sites": [["Ca", "16b", 0.0839, 0.2033, 0], ["Pd", "16b", 0.0925, 0.1276, 0.4958], ["Si", "8a", 0, 0, 0.2769]], "relaxed_in": "r²SCAN", "starting_structure": "a calculated one, made by putting other elements into a structure from the Materials Project or the Crystallography Open Database and relaxing it with the learned potential PET-OMat", "slab": {"atoms": 60, "thickness_A": 13.9, "surface_cell": {"a": 5.69, "b": 16.16, "gamma": 80.2}}}, "ground_state": {"method": "r²SCAN", "program": "dft", "energy_above_hull_meV_per_atom": 0, "magnetic_order": "none"}, "notes_on_the_results": {"notes": ["The cut breaks 17.7 Ca–Pd (3.00 to 3.18 Å), 12.1 Ca–Ca (3.55 to 3.70 Å), 9.9 Ca–Si (3.20 to 3.45 Å), 2.2 Pd–Pd (2.85 Å) and 2.2 Pd–Si (2.43 to 2.47 Å) bonds per nm², besides 3.3 Ca–Si (3.55 Å) contacts, for the two new faces together.", "Another cut of this face gives 0.97 J/m², as the mean of its two sides."]}, "run_times": {"this_property": ["The learned potential PET-OMat, first guess at the structure, which DFT may not use (10 atoms): 8 s on 4 vCPUs (AMD EPYC).", "The learned potential PET-OMat, screening and relaxations of candidate slabs, 3 runs (at most 112 atoms): from 42 s (1 face) to 3.3 min (13 faces) on 16 vCPUs (Intel Xeon), summing to 4.7 min.", "r²SCAN relaxation in a fixed cell, 7 runs (cell with vacuum): from 45 s (20 atoms, 49 k-points, 5 steps) to 3.3 min (60 atoms, 21 k-points, 5 steps) on 16 vCPUs (AMD EPYC), summing to 11 min.", "r²SCAN single point, 14 runs: from 27 s (10 atoms, 900 k-points) to 3.4 min (60 atoms, 40 k-points, cell with vacuum) on 16 vCPUs, summing to 20 min.", "Together these used 9.7 vCPU-hours.", "These runs were for 7 cuts of its faces together."]}}